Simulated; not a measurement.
{"formula": "Sc2Cr4Si5", "space_group": "Ibam", "property": "relaxed structure and formation energy", "method": {"name": "r²SCAN", "program": "dft", "known_error": "On magnetic metals in our tests, it missed measured formation enthalpies by 0.08 eV per atom and volumes by 2% on average. Its competing phases and elements may have used one too. Put on one zero, their energies agreed within 0.13 meV per atom in nine of ten, but about one magnetic run in fifty ended in another state."}, "notes": ["A learned potential took the relaxation's first steps, and DFT finished it. No distortion of lower symmetry was looked for, except any that an order of spins or orbitals brings, so the crystal may be unstable against one.", "The hull is built from a list of measured and predicted phases of these elements, in the same method. Most of those were relaxed by a learned potential and then loosely by DFT, which in a few left the potential's cell as it was.", "In our tests the cohesive energies of 22 transition metals missed by 0.4 eV per atom on average, and a compound carries its elements' errors in proportion.", "The states at the Fermi level are averaged over about 0.1 eV.", "A label such as Cr1 counts that element's sites, in the structure's order.", "Our list of phases has no other structure of this formula, so none was compared.", "r²SCAN puts the magnetic metals Cr, Fe and Co too low in energy beside many of their compounds, so one that has been made can seem unstable, most of all where that element is among its competing phases. In our tests, the formation energies of CoSb, Co₂P, Zr₂Co, HfCo₂, FeGe, FeSi and Cr₃Si lay about 0.1 to 0.2 eV per atom above measured ones, but those of Pt's alloys with Cr or Fe (CrPt₃, FePt, FePt₃ and Fe₃Pt) lay about as far below.", "r²SCAN can give a metal moments that are too large, or that the real one lacks, and can choose the wrong order."], "caution": "Some of these results are doubtful; see the notes after them.", "values": {"formation_energy_eV_per_atom": -0.474, "energy_above_hull_meV_per_atom": 3, "cohesive_energy_eV_per_atom": 4.6, "band_gap_eV": 0.0, "states_at_fermi_level_per_eV_per_atom": 0.51, "unenhanced_sommerfeld_coefficient_mJ_per_K2_per_mol_of_atoms": 1.2, "density_g_per_cm3": 4.81, "volume_Å3_per_atom": 13.75, "magnetic_order": "antiferromagnetic", "kind_of_order_is_decided_in_this_method": true, "net_moment_μB_per_formula_unit": 0.0, "dimensions_of_bonding": 3, "is_polar": false, "nearest_neighbours_Å": {"Si–Si": 2.36, "Cr–Si": 2.39, "Cr–Cr": 2.47, "Sc–Si": 2.62}, "neighbours": {"Sc": "7 Si at 2.62 to 2.77 Å, 7 Cr at 2.97 to 3.24 Å and 2 Sc at 3.07 Å", "Cr1": "4 Cr (2 at 2.47 and 2 at 3.06 Å), 6 Si (2 at 2.47, 2 at 2.55 and 2 at 2.58 Å) and 4 Sc (2 at 3.11 and 2 at 3.24 Å)", "Cr2": "7 Si at 2.39 to 2.77 Å, 3 Sc (2 at 2.97 and 1 at 3.13 Å) and 2 Cr at 3.06 Å", "Si1": "2 Si at 2.47 Å, 4 Cr at 2.50 Å and 4 Sc at 2.76 Å", "Si2": "3 Si (1 at 2.36 and 2 at 2.73 Å), 6 Cr (4 at 2.39 to 2.47 and 2 at 2.77 Å) and 1 Sc at 2.62 Å", "Si3": "5 Cr (1 at 2.42, 2 at 2.55 and 2 at 2.58 Å), 4 Sc (1 at 2.69, 1 at 2.75 and 2 at 2.77 Å) and 2 Si at 2.88 Å"}, "lowest_mixture_of_other_formulas": [{"formula": "Sc2Cr3Si4", "space_group": "P4_12_12", "share_of_atoms": 0.818, "formation_energy_eV_per_atom": -0.529, "structure_is_from": "OQMD"}, {"formula": "Cr5Si3", "space_group": "P6_3/mcm", "share_of_atoms": 0.104, "formation_energy_eV_per_atom": -0.216, "structure_is_by_analogy": true}, {"formula": "CrSi2", "space_group": "I4/mmm", "share_of_atoms": 0.078, "formation_energy_eV_per_atom": -0.267, "structure_is_from": "the Materials Project"}], "energy_above_that_mixture_meV_per_atom": 3}, "structure": {"cell": {"a": 7.591, "b": 16.163, "c": 4.931}, "sites": [["Sc", "8j", 0.12, 0.1417, 0], ["Cr", "8g", 0, 0.309, 0.25], ["Cr", "8j", 0.2448, 0.4382, 0], ["Si", "4a", 0, 0, 0.25], ["Si", "8j", 0.0773, 0.5632, 0], ["Si", "8j", 0.2043, 0.7905, 0]], "relaxed_in": "r²SCAN", "before_relaxation": {"source": "a calculated one from the Materials Project", "space_group": "Ibam", "cell": {"a": 7.553, "b": 16.049, "c": 4.886}, "sites": [["Sc", "8j", 0.1191, 0.1427, 0], ["Cr", "8g", 0, 0.3094, 0.25], ["Cr", "8j", 0.2459, 0.4388, 0], ["Si", "4a", 0, 0, 0.25], ["Si", "8j", 0.0771, 0.5645, 0], ["Si", "8j", 0.2072, 0.7884, 0]]}}, "notes_on_the_results": {"notes": ["The formation energy is relative to hcp Sc (ferromagnetic in r²SCAN, unlike the real metal; the moments lower it by about 40 meV per atom), antiferromagnetic bcc Cr and diamond Si.", "The Cr₅Si₃ in the mixture lies 29 meV per atom below a measured form, which is in space group I4/mcm (COD 1527284).", "The CrSi₂ in the mixture lies 21 meV per atom below a measured form, which is in space group P6_422 (COD 1532201).", "The relaxed crystal is itself among the listed phases, one from the Materials Project, and the Materials Project or the COD lists a sample in its space group.", "In its magnetic order, a distortion shifts atoms by up to 0.01 Å, which is averaged out in the structure that is given."]}, "run_times": {"relaxation_and_ground_state": ["The learned potential PET-OMat, first guess at the structure, which DFT may not use (22 atoms): 13 s on 4 vCPUs (Intel Xeon).", "r²SCAN single point, 2 runs (22 atoms, 45 k-points, spin-polarised): 12 to 18 s each on 4 vCPUs (AMD EPYC).", "r²SCAN single point, 32 runs: from 9 s (22 atoms, 160 k-points, light settings) to 1.8 min (22 atoms, 160 k-points, spin-polarised, light settings) on 16 vCPUs (AMD EPYC), summing to 20 min.", "r²SCAN relaxation (22 atoms, 135 k-points, spin-polarised, 6 steps): 5 s on one H100 GPU.", "r²SCAN relaxation, 7 runs (spin-polarised): from 27 s (22 atoms, 135 k-points, 6 steps) to 7.1 min (44 atoms, 72 k-points, 15 steps) on 16 vCPUs (AMD EPYC), summing to 15 min.", "r²SCAN single point, 28 runs (spin-polarised, light settings): from 46 s to 21 min (both of those: 22 atoms, 160 k-points) on 16 vCPUs (AMD EPYC), summing to 2.4 h.", "r²SCAN single point with band energies (22 atoms, 320 k-points, bands at 273 k-points, spin-polarised): 2.9 min on 16 vCPUs (AMD EPYC).", "Together these used 49 vCPU-hours and 5 s of an H100."]}}